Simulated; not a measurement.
{"formula": "HfZrO4", "space_group": "P2_1", "property": "point defect", "of": {"defect": "Sb on Zr's site"}, "method": {"name": "DD-RSH-CAM supercell at one k-point, with the atoms relaxed from where r²SCAN left them after a search in PBEsol, and corrected for its size, with r²SCAN's changes of energy in a larger supercell of 192 atoms", "program": "Our DFT code for the hybrid's energies, with VASP 6.6.1 for the search and the defect's orbitals, our DFT code for the band gap and the permittivities, and pydefect 0.10.1 for the correction", "known_error": "Seventeen donors' levels were 0.19 eV from measured ones on average, but the six deeper than 0.1 eV were 0.4 off and the worst 1.7; those tests had no larger supercell and no relaxation in the hybrid. This method failed a later check on impurities of many sorts, though it would have passed without the cases in Ge. It missed 6 of 24 measured levels, and we allowed at most a fifth. With each missed one put at a band edge, it was off by 19% of the gap on average, and a guess of mid-gap by 28%. That leaves out 82 more, which it hadn't settled or hadn't been run for. Of the 17 in hosts other than Ge it missed 3, and was off by 14%, against that guess's 25%. Those checks against measurement, and any on this hybrid's levels in the notes, took its energies from VASP, and weren't repeated with our DFT code's, which are used here."}, "notes": ["Charges from +1 to −1 were calculated, in a supercell of 96 atoms whose images lie 10.5 Å apart. There, at one mean-value k-point, away from Γ, VASP relaxed 21 defect structures with PBEsol, and then, with r²SCAN, the best at each charge that the defect held. A relaxation stops, often at its first step in the second functional, once it is predicted to gain under 4 meV more in the first or 8 meV in the second, and that gain is counted. One that runs out of steps may have up to 50 meV left. The size correction (after Kumagai and Oba) uses a static permittivity of 20 to 26 by axis.", "Only the nearest neighbours are listed, so longer bonds may be left out.", "The remaining notes are on the crystal's structure and ground state.", "The gap in r²SCAN is typically 20 to 30% too narrow, by our tests."], "structure": {"cell": {"a": 5.051, "b": 5.078, "c": 5.267, "beta": 90.03}, "sites": [["Hf", "2a", 0.2324, 0, 0.032], ["Zr", "2a", 0.2341, 0.5011, 0.4687], ["O", "2a", 0.0367, 0.2498, 0.7327], ["O", "2a", 0.0386, 0.7501, 0.7709], ["O", "2a", 0.428, 0.1387, 0.3662], ["O", "2a", 0.4338, 0.6433, 0.133]], "relaxed_in": "r²SCAN", "starting_structure": "an ordered model of a disordered alloy, made by putting other elements into a structure from the Materials Project or the Crystallography Open Database and relaxing it with the learned potential PET-OMat"}, "values": {"host_band_gap_eV": 6.76, "stable_charges": [1, -1], "transition_levels": [{"charges": "+1/-1", "above_valence_band_eV": 4.0, "below_conduction_band_eV": 2.76}]}, "ground_state": {"method": "r²SCAN", "program": "our DFT code", "energy_above_hull_meV_per_atom": 19, "magnetic_order": "none"}, "notes_on_the_results": {"notes": ["VASP then relaxed the perfect cell and three of the defect's structures in DD-RSH-CAM, on the same lattice. The perfect cell's atoms moved by up to 0.07 Å, which gained 0.26 eV, and the defect's structures were given the same moves beforehand. The valence-band top is the perfect cell's highest level, moved by r²SCAN's step from its k-point to the true top. The gap of 6.76 eV is DD-RSH-CAM's by our DFT code on r²SCAN's structure, plus the 0.08 eV by which relaxing widened it at the cell's k-point. These values leave out spin–orbit coupling, which narrows the ground state's gap by 0.03 eV. DD-RSH-CAM's share of exact exchange falls from 100% at short range to 20% at long range, which is the inverse of the crystal's electronic permittivity, and is half way between at 0.3 Å. Where a band edge is made of d levels whose shell isn't full, DD-RSH-CAM's gap can be far too wide: by 1 to 3 eV in the monoxides from MnO to NiO (Liu et al., 2020, J. Phys.: Condens. Matter 32, 015502). In our tests it is 0.7 eV too wide in TiO₂, whose shell is empty, and in LiCoO₂, whose cobalt has no moment, it is 6.5 eV where HSE06 gives 4.2. Our DFT code then relaxed each of VASP's DD-RSH-CAM supercells further, with its own PAW files, starting from VASP's spins, and sought no other spin. The hybrid's structures, energies and forces, the potentials for its size corrections and the perfect cell's moves, gain and levels are all our DFT code's. VASP's runs give only the shapes and heights of the defect's orbitals, which decide whether a state counts, and the atoms' shares of the spin.", "With r²SCAN, VASP also relaxed the states that are stable or nearly so in a larger supercell, of 192 atoms whose images lie 14.3 Å apart, and corrected them likewise. That changed their energies by 0.00 eV at +1, 0.00 eV at 0 and −0.04 eV at −1. DD-RSH-CAM wasn't run in that cell, and its energies at those charges are given the same changes.", "As the Fermi level rises through the gap, the defect's charge goes from +1 to −1. (+1/−1) lies 4.00 eV above the valence-band top and 2.76 eV below the conduction-band bottom. It takes more than one electron at once (negative U), and there the charge 0 lies 0.45 eV higher.", "Counting from the valence-band top, the study from r²SCAN's energies, in HSE06's gap of 5.7 eV, has (+1/−1) at 3.15 eV. That puts (+1/−1) 2.56 eV below HSE06's conduction-band bottom.", "At a charge of +1, it has 6 O at 1.94 to 2.09 Å, where Zr had 7 O at 2.03 to 2.29 Å (of which 1 O is now 2.83 Å away). At a charge of −1, it has 5 O at 2.04 to 2.41 Å, where Zr had 7 O at 2.03 to 2.29 Å (of which 2 O are now 2.58 to 2.72 Å away).", "The following capture's numbers are only for information, and aren't settled, since one of its two states isn't counted as stable. At a charge of −1 the defect can capture a hole from the valence-band top, which frees 3.55 eV. The atoms then move, and give 1.20 eV to phonons, so the emission peaks at 2.34 eV. Of that relaxation, 0.31 eV is the correction for the cell's size, mostly for the ions' polarisation beyond it. The motion and its forces are only those within the cell. By the forces that set off that motion, the phonons' mean energy is 63 meV, and so the Huang–Rhys factor is 19. That makes the band 0.65 eV wide at half its height in the cold, and 0.71 eV at 300 K. The two states' parabolas cross 1.1 eV up, which is the classical barrier to capture without light. Any error in DD-RSH-CAM's gap passes into these energies. This capture is at the level (0/−1), 3.55 eV above the valence-band top and 3.21 eV below the conduction-band bottom. That isn't among the levels above, since the state at a charge of 0 misses being stable by 0.45 eV where it comes nearest. In that state, with one unpaired electron and 50% of the atoms' spin on one Sb and one O, it has 6 O at 2.00 to 2.31 Å, where Zr had 7 O at 2.03 to 2.29 Å (of which 1 O is now 2.67 Å away).", "The functionals r²SCAN, HSE06 and DD-RSH-CAM agree that this defect can turn positive (a donor level) or negative (an acceptor level), and that it is stable at a charge of +1 and −1. A level counts here however deep it is, and needn't dope the crystal. The one level that can be compared is (+1/−1): r²SCAN, HSE06 and DD-RSH-CAM put it 55%, 56% and 59% of the way up their gaps, and differ by 4% of the gap. These results aren't independent: each hybrid starts from r²SCAN's structures and spins and tries no other charge, and r²SCAN takes HSE06's band edges."]}, "run_times": {"this_property": ["Our DFT code, r²SCAN DFPT permittivity and Born charges with their ground state (12 atoms, 90 k-points, further k-points of its own for the field's response): 8 s on 16 vCPUs (AMD EPYC).", "Our DFT code, RPA@r²SCAN dielectric matrix at one q-point with its ground state (12 atoms, 4 k-points, 1,213 empty bands, 150 eV screening cutoff): 12 s on 16 vCPUs (AMD EPYC).", "Our DFT code, DD-RSH-CAM single point (12 atoms, 36 k-points): 28 s on 16 vCPUs (Intel Xeon).", "Our DFT code, DD-RSH-CAM's screened stand-in single point with band energies (12 atoms, 36 k-points, bands at 9 k-points): 82 s on 16 vCPUs (AMD EPYC).", "Our DFT code, r²SCAN single point (12 atoms, 90 k-points): 17 s on 4 vCPUs (Intel Xeon Platinum 8488C).", "Our DFT code, HSE06 single point with band energies (12 atoms, 36 k-points, bands at 9 k-points): 2.0 min on 16 vCPUs (AMD EPYC).", "Our DFT code, r²SCAN single point with band energies (12 atoms, 128 k-points, bands at 4 k-points): 21 s on 4 vCPUs (Intel Xeon).", "Our DFT code, r²SCAN DFPT Γ-point phonons, permittivity and Born charges with their ground state (12 atoms, 90 k-points, further k-points of its own for the field's response): 1.8 min on 4 vCPUs (Intel Xeon 6975P-C).", "pydefect, finite-size charge corrections, 24 runs: 2 to 3 s each on 4 vCPUs (AMD EPYC), summing to 65 s.", "pydefect, finite-size charge corrections, 3 runs: 2 to 3 s each on 16 vCPUs, summing to 8 s.", "Our DFT code, DD-RSH-CAM single point of a supercell, 2 runs (96 atoms, 1 k-point): 6.0 min and 9.6 min (spin-polarised) on 16 vCPUs (Intel Xeon).", "Our DFT code, DD-RSH-CAM further relaxation of a supercell's atoms, 4 runs (96 atoms, 1 k-point): from 8.6 min to 25 min (both of those: 4 steps) on 16 vCPUs (Intel Xeon), summing to 62 min.", "Its runs, timed or not, include those on the perfect crystal, and the semilocal search for the defect's structures."]}}